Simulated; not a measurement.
{"material": "amorphous Sc₀.₆Ga₀.₄O₁.₅ on monolayer WSe₂", "family": "amorphous insulators on monolayer channels", "design": {"channel": "WSe2", "host": "Sc", "guest": "Ga", "share": 0.4, "nitrogen": 0}, "what": "one cell of amorphous Sc₀.₆Ga₀.₄O₁.₅", "formula": "Ga18Sc28O69", "method": "Quenched from the melt with the learned potential PET-MAD, which also gave the vibrations, and relaxed with its cell in r²SCAN (our DFT code). The gap with vibrations is from one snapshot, so its difference from the gap at rest is noisy. A gap is at Γ. It passes over one filled level for every 20 anions, and up to as many empty ones that are spread over fewer than ten atoms. The optical permittivity is from r²SCAN in VASP.", "check_against_measurements": {"summary": "This method failed its check, against 20 barriers for holes by photoemission on MoS₂ and WS₂ of one or more layers. A change of insulator was 1.31 eV off (root mean square), where 0.5 was allowed and predicting no change gives 1.28. The values were 1.0 eV off, and the worst, one each of TiO₂ and ZnO, 2.5 eV. Three changes of channel on silica were 0.95 eV off, against 0.57. Six conduction edges by internal photoemission were from 0.4 eV too low to 1.4 eV too high. These figures are from before hydrogen was tethered to the anions in the melt. The channel's gap, which the barrier for electrons subtracts, is unchecked, as are the density, the permittivity and the bonds.", "properties": {}}, "caveats": ["By our own rule, a cell is partly crystallised if its cations' strongest Bragg peak is over half a perfect crystal's. Glassy ones have 0.15 to 0.4 of it, and some lie between.", "The hybrid's gaps of these glasses can miss those of real films by about 2 eV either way. Silica's is 9.9 eV against a measured 8.9 (Afanas'ev and Stesmans, 2000)."], "quench_ps": 14.4, "partly_crystallised": false, "density_g_cm3": 3.893, "optical_permittivity_zz": 3.629, "gap_ev": {"r2scan": 3.793, "hse06": 4.874, "dielectric_dependent_pbe0": 5.861, "dielectric_dependent_pbe0_with_vibrations": 5.53}, "cations": {"Ga": {"anions_around": 4.111, "median_bond_angstrom": 1.855}, "Sc": {"anions_around": 5.893, "median_bond_angstrom": 2.11}}, "largest_force_left_ev_angstrom": 0.048, "structure_from_learned_potential": {"lattice_angstrom": [[11.582, 0.0, 0.0], [0.0, 11.582, 0.0], [0.0, 0.0, 11.582]], "sites_fractional": [["Ga", 0.2093, 0.7659, 0.3365], ["O", 0.7924, 0.0575, 0.2198], ["O", 0.4226, 0.4798, 0.7565], ["O", 0.7365, 0.6032, 0.6078], ["O", 0.9083, 0.2138, 0.0554], ["O", 0.8892, 0.9766, 0.9084], ["Ga", 0.4906, 0.1484, 0.5647], ["Ga", 0.3844, 0.746, 0.5307], ["O", 0.5315, 0.6974, 0.5785], ["Sc", 0.2473, 0.0858, 0.9101], ["O", 0.3445, 0.1671, 0.4916], ["O", 0.7978, 0.6385, 0.1692], ["Sc", 0.8979, 0.591, 0.5315], ["Sc", 0.2496, 0.2004, 0.6508], ["Sc", 0.096, 0.8985, 0.1348], ["O", 0.8357, 0.3133, 0.8579], ["O", 0.1557, 0.4989, 0.7801], ["Sc", 0.1347, 0.4673, 0.1897], ["O", 0.3428, 0.6913, 0.3874], ["O", 0.6669, 0.8587, 0.2972], ["Sc", 0.9726, 0.6714, 0.221], ["Ga", 0.3524, 0.345, 0.1329], ["O", 0.7024, 0.3481, 0.6689], ["O", 0.9271, 0.9988, 0.4454], ["Ga", 0.303, 0.2923, 0.402], ["Sc", 0.6482, 0.719, 0.7227], ["O", 0.6497, 0.5998, 0.3405], ["O", 0.4089, 0.0244, 0.9311], ["O", 0.1805, 0.9191, 0.969], ["O", 0.9273, 0.5108, 0.6966], ["O", 0.2849, 0.6269, 0.5916], ["O", 0.6495, 0.0039, 0.9297], ["O", 0.3863, 0.7934, 0.0027], ["O", 0.8358, 0.4498, 0.4356], ["Sc", 0.0917, 0.1807, 0.1142], ["Sc", 0.1951, 0.9387, 0.61], ["O", 0.3153, 0.403, 0.5211], ["O", 0.317, 0.5021, 0.1383], ["O", 0.4397, 0.2832, 0.0201], ["Ga", 0.0614, 0.4393, 0.6641], ["Ga", 0.9257, 0.0693, 0.3059], ["O", 0.7798, 0.8473, 0.7223], ["Sc", 0.9207, 0.145, 0.8975], ["O", 0.2807, 0.2606, 0.8402], ["O", 0.5476, 0.0466, 0.666], ["O", 0.1504, 0.6083, 0.3064], ["Sc", 0.7796, 0.4796, 0.7649], ["Ga", 0.9433, 0.8219, 0.7185], ["O", 0.065, 0.4145, 0.9738], ["O", 0.9041, 0.6828, 0.3821], ["Ga", 0.2614, 0.8083, 0.8962], ["Sc", 0.9668, 0.1, 0.5852], ["Sc", 0.4333, 0.9406, 0.7294], ["Sc", 0.5682, 0.8392, 0.9789], ["O", 0.8731, 0.5464, 0.9346], ["Ga", 0.6629, 0.718, 0.2323], ["O", 0.1013, 0.618, 0.0903], ["O", 0.9667, 0.7361, 0.5914], ["Sc", 0.7318, 0.32, 0.4977], ["Sc", 0.7829, 0.2333, 0.1844], ["Ga", 0.7497, 0.9739, 0.8129], ["O", 0.0445, 0.0419, 0.2057], ["Sc", 0.2842, 0.6607, 0.0921], ["O", 0.5655, 0.4419, 0.5081], ["O", 0.0574, 0.8159, 0.2843], ["O", 0.9569, 0.8082, 0.0979], ["O", 0.603, 0.1567, 0.181], ["O", 0.2844, 0.8024, 0.7454], ["O", 0.0227, 0.9521, 0.6762], ["O", 0.8957, 0.2464, 0.5158], ["O", 0.258, 0.8218, 0.1871], ["O", 0.4408, 0.266, 0.6716], ["O", 0.988, 0.7491, 0.8537], ["O", 0.9636, 0.467, 0.2369], ["O", 0.1695, 0.3675, 0.3542], ["O", 0.2783, 0.0499, 0.7334], ["Sc", 0.9842, 0.8291, 0.4447], ["O", 0.1589, 0.8383, 0.4748], ["Sc", 0.3517, 0.9433, 0.0935], ["Sc", 0.0553, 0.5903, 0.9188], ["Sc", 0.7216, 0.6183, 0.0025], ["O", 0.1972, 0.3087, 0.137], ["O", 0.5255, 0.9592, 0.1169], ["Sc", 0.2237, 0.5404, 0.4508], ["Sc", 0.2962, 0.6035, 0.756], ["O", 0.1343, 0.1072, 0.5598], ["O", 0.4118, 0.302, 0.2814], ["O", 0.758, 0.4002, 0.1118], ["O", 0.5915, 0.2309, 0.8701], ["O", 0.2445, 0.0826, 0.0936], ["O", 0.9377, 0.23, 0.2831], ["O", 0.8111, 0.1101, 0.7432], ["O", 0.0887, 0.1724, 0.9265], ["Ga", 0.6177, 0.5915, 0.4949], ["Ga", 0.8928, 0.8261, 0.9601], ["O", 0.5857, 0.6966, 0.0926], ["O", 0.6615, 0.5851, 0.8365], ["Sc", 0.4441, 0.3246, 0.8455], ["O", 0.6978, 0.3289, 0.3137], ["Ga", 0.5596, 0.2486, 0.3079], ["O", 0.062, 0.4884, 0.5141], ["Ga", 0.1379, 0.3274, 0.8636], ["Ga", 0.4492, 0.416, 0.609], ["Sc", 0.8907, 0.3899, 0.0057], ["Ga", 0.6497, 0.9899, 0.2173], ["O", 0.3709, 0.8983, 0.5693], ["O", 0.0906, 0.2888, 0.709], ["O", 0.7412, 0.7813, 0.9524], ["O", 0.5945, 0.1942, 0.4546], ["Ga", 0.7149, 0.2341, 0.7747], ["Sc", 0.7799, 0.4896, 0.2688], ["O", 0.5363, 0.82, 0.8061], ["Sc", 0.5404, 0.1211, 0.0013], ["Sc", 0.9857, 0.3556, 0.3974], ["O", 0.2333, 0.6509, 0.9207]]}, "structure_after_r2scan": {"lattice_angstrom": [[11.439, 0.082, -0.058], [0.082, 11.559, -0.002], [-0.058, -0.002, 11.672]], "sites_fractional": [["Ga", 0.2088, 0.7648, 0.3351], ["O", 0.7979, 0.0535, 0.2182], ["O", 0.4228, 0.4795, 0.7563], ["O", 0.7353, 0.604, 0.6068], ["O", 0.9097, 0.2126, 0.0559], ["O", 0.8875, 0.9767, 0.906], ["Ga", 0.4965, 0.1461, 0.5675], ["Ga", 0.3796, 0.7468, 0.533], ["O", 0.527, 0.6951, 0.5823], ["Sc", 0.2486, 0.0861, 0.9069], ["O", 0.3486, 0.166, 0.4932], ["O", 0.7932, 0.6377, 0.1701], ["Sc", 0.8967, 0.5924, 0.532], ["Sc", 0.2506, 0.2013, 0.6491], ["Sc", 0.0905, 0.8926, 0.1328], ["O", 0.8364, 0.3145, 0.8599], ["O", 0.1575, 0.4982, 0.7812], ["Sc", 0.137, 0.4691, 0.1925], ["O", 0.3435, 0.6901, 0.3905], ["O", 0.6617, 0.859, 0.296], ["Sc", 0.9685, 0.6703, 0.2206], ["Ga", 0.3542, 0.3428, 0.1339], ["O", 0.7028, 0.3505, 0.6695], ["O", 0.9298, 0.0005, 0.4435], ["Ga", 0.3059, 0.2924, 0.4043], ["Sc", 0.6476, 0.7172, 0.7235], ["O", 0.6459, 0.6012, 0.3412], ["O", 0.4108, 0.0194, 0.927], ["O", 0.1781, 0.9218, 0.9728], ["O", 0.9283, 0.5139, 0.6975], ["O", 0.2796, 0.6287, 0.5934], ["O", 0.6484, 0.0026, 0.9258], ["O", 0.3833, 0.7948, 0.0008], ["O", 0.8356, 0.452, 0.434], ["Sc", 0.0968, 0.1794, 0.1115], ["Sc", 0.1944, 0.9402, 0.6086], ["O", 0.3168, 0.4017, 0.5242], ["O", 0.3202, 0.5013, 0.1375], ["O", 0.4408, 0.2827, 0.0199], ["Ga", 0.0632, 0.4407, 0.6641], ["Ga", 0.9329, 0.0687, 0.3042], ["O", 0.7784, 0.8478, 0.7223], ["Sc", 0.9197, 0.1449, 0.8982], ["O", 0.2826, 0.259, 0.8384], ["O", 0.5536, 0.0429, 0.6692], ["O", 0.1492, 0.6078, 0.309], ["Sc", 0.7824, 0.4787, 0.7679], ["Ga", 0.9441, 0.8235, 0.7176], ["O", 0.0673, 0.4136, 0.973], ["O", 0.9028, 0.6827, 0.3819], ["Ga", 0.255, 0.8095, 0.896], ["Sc", 0.9654, 0.1014, 0.5843], ["Sc", 0.433, 0.9416, 0.732], ["Sc", 0.5658, 0.8402, 0.976], ["O", 0.873, 0.5465, 0.9379], ["Ga", 0.657, 0.7179, 0.2323], ["O", 0.1029, 0.6184, 0.0917], ["O", 0.966, 0.7385, 0.5905], ["Sc", 0.7324, 0.3237, 0.4981], ["Sc", 0.7845, 0.2315, 0.1849], ["Ga", 0.7457, 0.978, 0.8063], ["O", 0.0524, 0.041, 0.2042], ["Sc", 0.2873, 0.6608, 0.0902], ["O", 0.566, 0.4424, 0.5073], ["O", 0.054, 0.8153, 0.2826], ["O", 0.9499, 0.8054, 0.0954], ["O", 0.6044, 0.1552, 0.1837], ["O", 0.2785, 0.8055, 0.7464], ["O", 0.0223, 0.9539, 0.6761], ["O", 0.8983, 0.2502, 0.5153], ["O", 0.258, 0.8196, 0.1873], ["O", 0.4467, 0.2645, 0.6733], ["O", 0.988, 0.749, 0.8527], ["O", 0.9626, 0.468, 0.235], ["O", 0.171, 0.3691, 0.3563], ["O", 0.2781, 0.0507, 0.732], ["Sc", 0.982, 0.8283, 0.4434], ["O", 0.1591, 0.8378, 0.4729], ["Sc", 0.35, 0.9433, 0.0937], ["Sc", 0.0554, 0.5892, 0.9207], ["Sc", 0.7172, 0.6156, 0.0034], ["O", 0.1976, 0.3094, 0.1413], ["O", 0.527, 0.9608, 0.1134], ["Sc", 0.2233, 0.5405, 0.4534], ["Sc", 0.2957, 0.6057, 0.7562], ["O", 0.1345, 0.1087, 0.5584], ["O", 0.4126, 0.2995, 0.283], ["O", 0.7567, 0.3997, 0.1124], ["O", 0.5942, 0.231, 0.8723], ["O", 0.2532, 0.0894, 0.0876], ["O", 0.9392, 0.2297, 0.2838], ["O", 0.8119, 0.1126, 0.7407], ["O", 0.089, 0.1736, 0.9245], ["Ga", 0.6145, 0.5931, 0.4944], ["Ga", 0.8885, 0.8257, 0.9563], ["O", 0.5804, 0.6963, 0.0921], ["O", 0.6606, 0.5832, 0.8364], ["Sc", 0.4453, 0.325, 0.846], ["O", 0.6994, 0.3276, 0.3145], ["Ga", 0.5622, 0.2457, 0.3114], ["O", 0.0617, 0.4889, 0.5153], ["Ga", 0.138, 0.3278, 0.8612], ["Ga", 0.4533, 0.4147, 0.6113], ["Sc", 0.8922, 0.3897, 0.0096], ["Ga", 0.6518, 0.9904, 0.2161], ["O", 0.3708, 0.8993, 0.5716], ["O", 0.0909, 0.2894, 0.7079], ["O", 0.7374, 0.7775, 0.9507], ["O", 0.5993, 0.1934, 0.4579], ["Ga", 0.7144, 0.2367, 0.7741], ["Sc", 0.777, 0.4891, 0.2688], ["O", 0.5329, 0.8165, 0.8059], ["Sc", 0.5392, 0.1194, 0.001], ["Sc", 0.9868, 0.3566, 0.3972], ["O", 0.2324, 0.6513, 0.9204]]}, "run_times": ["r²SCAN and HSE06 on the channel in our DFT code, 2 runs (3 to 12 atoms): 24 to 45 s each on 16 vCPUs (AMD EPYC, Intel Xeon).", "melt, quench and vibrations of the glass with PET-MAD, 6 runs (115 atoms): 1,354 to 2,599 s each on 4 vCPUs (AMD EPYC, Intel Xeon).", "r²SCAN relaxation of the glass in our DFT code, 6 runs (115 atoms): 100 to 635 s each on 16 vCPUs (AMD EPYC, Intel Xeon).", "levels of the glass in our DFT code, once with HSE06 and twice with dielectric-dependent PBE0, 6 runs (115 atoms): 388 to 642 s each on 16 vCPUs (AMD EPYC).", "melt and quench of the film with PET-MAD, 16 runs (142 atoms): 1,538 to 1,865 s each on 4 vCPUs (AMD EPYC, Intel Xeon).", "relaxation of the sheet on the film with PET-MAD and D3, 16 runs (178 atoms): 248 to 851 s each on 4 vCPUs (AMD EPYC, Intel Xeon).", "r²SCAN+rVV10 relaxation of the stack in our DFT code, 16 runs (178 atoms): 82 to 169 s each on 16 vCPUs (AMD EPYC, Intel Xeon)."]}